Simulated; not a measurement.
{"formula": "BaSrGe", "space_group": "Pnma", "property": "shifts of the vibrations at Γ with pressure", "method": {"name": "harmonic modes at Γ, from force constants by perturbation theory in r²SCAN, in cells with 1% less and more volume, with the shape and atoms relaxed", "program": "The DFT code, with our own scripts for the modes and their slopes", "known_error": "In our tests on 14 insulators without moments, half of 62 measured slopes, all under 10 cm⁻¹ per GPa, were met within 0.4, and nine in ten within 1.1."}, "notes": ["A Grüneisen parameter is −d ln ν/d ln V, and a slope is that times the frequency over the bulk modulus, both at zero pressure and 0 K.", "Under 50 cm⁻¹ neither a Grüneisen parameter nor a slope counts as a value, since a small error in the forces can change them much.", "In our tests, two codes' Grüneisen parameters differed by up to 0.15 for lines above 170 cm⁻¹, and mostly by up to 0.4 for those from 90 to 150, and none under 90 was compared. For a line near 90 cm⁻¹ that pressure softens fast, they were −5.9 and −4.4.", "Polar modes are taken at their transverse frequencies."], "caution": "The crystal's structure or ground state is in some doubt; see the notes after the results.", "values": {"highest_mode_slope_cm-1_per_GPa": 5.9, "highest_mode_gruneisen_parameter": 1.2, "least_gruneisen_parameter_of_modes_from_50_cm-1": 0.4, "modes": [{"frequency_cm-1": 43, "symmetry": "B3u", "allowed_in": "infrared", "gruneisen_parameter": null, "slope_cm-1_per_GPa": null, "kinetic_energy_and_motion": "Ba 86%"}, {"frequency_cm-1": 46, "symmetry": "Au", "allowed_in": "neither Raman nor infrared", "gruneisen_parameter": null, "slope_cm-1_per_GPa": null, "kinetic_energy_and_motion": "Ba 93%"}, {"frequency_cm-1": 50, "symmetry": "Ag", "allowed_in": "Raman", "gruneisen_parameter": null, "slope_cm-1_per_GPa": null, "kinetic_energy_and_motion": "Ba 90%"}, {"frequency_cm-1": 52, "symmetry": "B1g", "allowed_in": "Raman", "gruneisen_parameter": 2.0, "slope_cm-1_per_GPa": 3.6, "kinetic_energy_and_motion": "Ba 76%, Sr 16%; stretches Ba–Ge"}, {"frequency_cm-1": 53, "symmetry": "B1u", "allowed_in": "infrared", "gruneisen_parameter": 1.5, "slope_cm-1_per_GPa": 2.8, "kinetic_energy_and_motion": "Ba 48%, Sr 39%"}, {"frequency_cm-1": 59, "symmetry": "B2g", "allowed_in": "Raman", "gruneisen_parameter": 1.9, "slope_cm-1_per_GPa": 3.9, "kinetic_energy_and_motion": "Ba 77%, Sr 22%"}, {"frequency_cm-1": 62, "symmetry": "B3g", "allowed_in": "Raman", "gruneisen_parameter": 1.0, "slope_cm-1_per_GPa": 2.1, "kinetic_energy_and_motion": "Ba 99%"}, {"frequency_cm-1": 63, "symmetry": "B2u", "allowed_in": "infrared", "gruneisen_parameter": 2.1, "slope_cm-1_per_GPa": 4.7, "kinetic_energy_and_motion": "Ba 50%, Ge 40%; stretches Ba–Ge"}, {"frequency_cm-1": 64, "symmetry": "Ag", "allowed_in": "Raman", "gruneisen_parameter": 0.6, "slope_cm-1_per_GPa": 1.3, "kinetic_energy_and_motion": "Ba 75%, Sr 21%"}, {"frequency_cm-1": 68, "symmetry": "Au", "allowed_in": "neither Raman nor infrared", "gruneisen_parameter": 1.0, "slope_cm-1_per_GPa": 2.3, "kinetic_energy_and_motion": "Ge 52%, Sr 42%"}, {"frequency_cm-1": 75, "symmetry": "Ag", "allowed_in": "Raman", "gruneisen_parameter": 0.7, "slope_cm-1_per_GPa": 1.9, "kinetic_energy_and_motion": "Sr 55%, Ge 38%"}, {"frequency_cm-1": 76, "symmetry": "B3u", "allowed_in": "infrared", "gruneisen_parameter": 1.3, "slope_cm-1_per_GPa": 3.5, "kinetic_energy_and_motion": "Ba 45%, Sr 32%, Ge 23%; stretches Ba–Ge"}, {"frequency_cm-1": 79, "symmetry": "B3g", "allowed_in": "Raman", "gruneisen_parameter": 1.1, "slope_cm-1_per_GPa": 2.9, "kinetic_energy_and_motion": "Ge 68%, Sr 31%; stretches Ba–Ge"}, {"frequency_cm-1": 81, "symmetry": "B2g", "allowed_in": "Raman", "gruneisen_parameter": 0.8, "slope_cm-1_per_GPa": 2.4, "kinetic_energy_and_motion": "Ba 93%"}, {"frequency_cm-1": 88, "symmetry": "B1g", "allowed_in": "Raman", "gruneisen_parameter": 0.4, "slope_cm-1_per_GPa": 1.3, "kinetic_energy_and_motion": "Ge 73%, Ba 18%"}, {"frequency_cm-1": 89, "symmetry": "B1u", "allowed_in": "infrared", "gruneisen_parameter": 0.8, "slope_cm-1_per_GPa": 2.6, "kinetic_energy_and_motion": "Ge 46%, Ba 31%, Sr 23%"}, {"frequency_cm-1": 99, "symmetry": "Ag", "allowed_in": "Raman", "gruneisen_parameter": 0.5, "slope_cm-1_per_GPa": 1.7, "kinetic_energy_and_motion": "Ge 78%, Sr 18%"}, {"frequency_cm-1": 101, "symmetry": "B2g", "allowed_in": "Raman", "gruneisen_parameter": 0.7, "slope_cm-1_per_GPa": 2.7, "kinetic_energy_and_motion": "Sr 92%"}, {"frequency_cm-1": 104, "symmetry": "B1u", "allowed_in": "infrared", "gruneisen_parameter": 1.2, "slope_cm-1_per_GPa": 4.4, "kinetic_energy_and_motion": "Ba 62%, Ge 33%; stretches Ba–Ge"}, {"frequency_cm-1": 113, "symmetry": "B2g", "allowed_in": "Raman", "gruneisen_parameter": 0.8, "slope_cm-1_per_GPa": 3.4, "kinetic_energy_and_motion": "Ge 51%, Sr 36%"}, {"frequency_cm-1": 113, "symmetry": "B3u", "allowed_in": "infrared", "gruneisen_parameter": 1.2, "slope_cm-1_per_GPa": 4.7, "kinetic_energy_and_motion": "Sr 68%, Ge 26%; stretches Sr–Ge"}, {"frequency_cm-1": 117, "symmetry": "B1u", "allowed_in": "infrared", "gruneisen_parameter": 1.1, "slope_cm-1_per_GPa": 4.5, "kinetic_energy_and_motion": "Sr 51%, Ge 38%; stretches Sr–Ge and Ba–Ge"}, {"frequency_cm-1": 117, "symmetry": "B3u", "allowed_in": "infrared", "gruneisen_parameter": 1.3, "slope_cm-1_per_GPa": 5.5, "kinetic_energy_and_motion": "Sr 47%, Ge 45%; stretches Sr–Ge and Ba–Ge"}, {"frequency_cm-1": 120, "symmetry": "Ag", "allowed_in": "Raman", "gruneisen_parameter": 1.3, "slope_cm-1_per_GPa": 5.5, "kinetic_energy_and_motion": "Sr 56%, Ba 24%, Ge 20%"}, {"frequency_cm-1": 124, "symmetry": "Au", "allowed_in": "neither Raman nor infrared", "gruneisen_parameter": 1.7, "slope_cm-1_per_GPa": 7.5, "kinetic_energy_and_motion": "Sr 56%, Ge 43%; stretches Sr–Ge"}, {"frequency_cm-1": 125, "symmetry": "B2u", "allowed_in": "infrared", "gruneisen_parameter": 1.4, "slope_cm-1_per_GPa": 6.1, "kinetic_energy_and_motion": "Sr 61%, Ge 36%; stretches Sr–Ge"}, {"frequency_cm-1": 126, "symmetry": "B2g", "allowed_in": "Raman", "gruneisen_parameter": 1.3, "slope_cm-1_per_GPa": 5.8, "kinetic_energy_and_motion": "Ge 67%, Sr 24%; stretches Ba–Ge and Sr–Ge"}, {"frequency_cm-1": 129, "symmetry": "B3g", "allowed_in": "Raman", "gruneisen_parameter": 1.5, "slope_cm-1_per_GPa": 7.1, "kinetic_energy_and_motion": "Sr 68%, Ge 32%; stretches Sr–Ge"}, {"frequency_cm-1": 133, "symmetry": "B1g", "allowed_in": "Raman", "gruneisen_parameter": 1.6, "slope_cm-1_per_GPa": 7.3, "kinetic_energy_and_motion": "Sr 75%, Ge 18%; stretches Sr–Ge"}, {"frequency_cm-1": 136, "symmetry": "B1u", "allowed_in": "infrared", "gruneisen_parameter": 1.7, "slope_cm-1_per_GPa": 8.2, "kinetic_energy_and_motion": "Sr 52%, Ge 46%; stretches Sr–Ge"}, {"frequency_cm-1": 138, "symmetry": "Ag", "allowed_in": "Raman", "gruneisen_parameter": 1.9, "slope_cm-1_per_GPa": 9.1, "kinetic_energy_and_motion": "Ge 53%, Sr 47%; stretches Sr–Ge"}, {"frequency_cm-1": 140, "symmetry": "B2g", "allowed_in": "Raman", "gruneisen_parameter": 1.3, "slope_cm-1_per_GPa": 6.5, "kinetic_energy_and_motion": "Ge 70%, Sr 24%; stretches Sr–Ge"}, {"frequency_cm-1": 141, "symmetry": "B3u", "allowed_in": "infrared", "gruneisen_parameter": 1.2, "slope_cm-1_per_GPa": 5.9, "kinetic_energy_and_motion": "Ge 75%, Sr 16%; stretches Sr–Ge and Ba–Ge"}], "bulk_modulus_GPa": 28, "percent_change_of_axes_for_1_percent_of_volume": {"a": 0.39, "b": 0.33, "c": 0.28}}, "structure": {"cell": {"a": 8.626, "b": 5.272, "c": 9.626}, "sites": [["Ba", "4c", 0.0257, 0.25, 0.1753], ["Sr", "4c", 0.1447, 0.25, 0.5796], ["Ge", "4c", 0.2671, 0.25, 0.8978]], "relaxed_in": "r²SCAN", "starting_structure": "a calculated one from the Open Quantum Materials Database"}, "ground_state": {"method": "r²SCAN", "program": "dft", "energy_above_hull_meV_per_atom": 0, "magnetic_order": "none"}, "notes_on_the_results": {"notes": ["A separate calculation of its harmonic spectrum, by frozen waves, found no imaginary mode at its own wavevectors.", "The remaining notes are on the crystal's structure and ground state.", "Learned potentials relaxed some other structures of this formula and put them higher, and DFT didn't calculate them, so one may still be lower.", "In r²SCAN, a gap as narrow as this crystal's is often half the real one, or less."]}, "run_times": {"this_property": ["r²SCAN relaxation in a fixed cell, 6 runs (12 atoms, 90 k-points): from 10 s (1 step) to 21 s (4 steps) on 16 vCPUs (AMD EPYC), summing to 87 s.", "r²SCAN DFPT Γ-point phonons with their ground state, 4 runs (12 atoms): from 29 s (90 k-points) to 3.8 min (360 k-points) on 16 vCPUs, summing to 7.1 min.", "Together these used 2.3 vCPU-hours."]}}